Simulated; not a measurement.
{"formula": "Eu2Si5N8", "space_group": "Pmn2_1", "property": "magnetocrystalline anisotropy and orbital moments", "method": {"name": "r²SCAN with spin–orbit coupling, in the projected form, by second variation, and then self-consistently, without the spins' canting", "program": "dft", "known_error": "On insulators of Gd and Eu in our tests, the results that passed our checks missed the measured anisotropy by up to 0.4 meV for each such atom. r²SCAN has no unique form for spins that can tilt. On 60 random magnets with small cells, in the DFT code but with older PAW data and coarser k-meshes, the spin–orbit part in its multicollinear form, which we trust less, differed from the projected form's by a median of 21%, and had the other sign for 6."}, "notes": ["These values belong to the calculated collinear order, which may well not be the real one, and another order would have others.", "The anisotropy field is 2K/M, the magnetic hardness is √(K/μ₀M²), and the bound on the energy product is for a coercivity as large as that field.", "A half-filled f shell has next to no orbital moment, so its own anisotropy is small. In our tests on gadolinium and on compounds of it and of europium, the results that passed our checks missed the measured anisotropy by up to 0.4 meV for each such atom in insulators, in r²SCAN, and by up to 1.8 in metals, in PBEsol. Semilocal functionals put europium's filled f levels too high, so where they come near the Fermi level the miss can be larger. In our tests on its compounds they mostly came so near that no result passed them.", "The anisotropy is for 0 K, and includes the dipolar energy. We haven't tested the orbital moments against measurements.", "An element's sites are numbered as they come in the structure.", "The remaining notes are on the crystal's structure and ground state.", "r²SCAN can make the volume of a compound of divalent Eu 5% too small.", "r²SCAN puts europium's filled 4f states too high, so the real gap may be much wider than r²SCAN's.", "r²SCAN can choose the wrong magnetic order, or give one to a crystal that really has none."], "caution": "The crystal's structure or ground state is in some doubt; see the notes after the results.", "structure": {"cell": {"a": 5.696, "b": 6.81, "c": 9.323}, "sites": [["Eu", "2a", 0, 0.1123, 0], ["Eu", "2a", 0, 0.1235, 0.362], ["Si", "2a", 0, 0.5797, 0.905], ["Si", "2a", 0, 0.5978, 0.463], ["Si", "2a", 0, 0.9451, 0.6879], ["Si", "4b", 0.2482, 0.6664, 0.1826], ["N", "2a", 0, 0.4143, 0.5925], ["N", "2a", 0, 0.5749, 0.0938], ["N", "2a", 0, 0.8105, 0.8443], ["N", "2a", 0, 0.8274, 0.5257], ["N", "4b", 0.2486, 0.0867, 0.6943], ["N", "4b", 0.2496, 0.556, 0.3545]], "relaxed_in": "r²SCAN", "starting_structure": "a measured one from the Crystallography Open Database"}, "values": {"anisotropy_constant_MJ_per_m3": 0.72, "anisotropy_energy_meV_per_magnetic_atom": 0.41, "easy_axis": "a", "hard_axis": "c", "direction_is_clear_of_the_known_error": true, "anisotropy_field_T": 2.0, "magnetic_hardness_parameter": 1.06, "bound_on_the_energy_product_kJ_per_m3": 162, "spin_magnetisation_T": 0.9, "orbital_moments_μB": {"spins along a": {"Eu1": -0.044, "Eu2": -0.043}, "spins along b": {"Eu1": -0.041, "Eu2": -0.045}}}, "ground_state": {"method": "r²SCAN", "program": "dft", "energy_above_hull_meV_per_atom": 0, "magnetic_order": "ferromagnetic", "kind_of_order_is_decided_in_this_method": false}, "notes_on_the_results": {"notes": ["Spin–orbit coupling is added to the collinear state by second variation, and then self-consistently. In r²SCAN the spin moments within atomic spheres are Eu1 6.75, Eu2 6.74 μB. Without spin–orbit coupling, and on a rough k-mesh, the gap is about 0.6 eV. With the coupling, the narrowest in the self-consistent runs is 0.42 eV.", "The easiest direction is a. Spins along b cost 0.41 meV per magnetic atom more, and along c, the hardest, 1.28. The barrier between the first two is K = 0.72 MJ/m³.", "In meV per magnetic atom, the energy along b less that along a is made of +0.271 from spin–orbit coupling in second variation, +0.041 from making it self-consistent and +0.095 from the dipolar fields between the atoms (without a sample's shape). Half the change in each element's spin–orbit energy is Eu +0.267, Si +0.000, N −0.001. That splits what two elements cause together equally between them, and would add up to the first part if second order were exact.", "Orbital moments are means over a site's atoms, projected on orthogonalised (Löwdin) atomic orbitals, in second variation, and positive where parallel to the atom's spin.", "The dipolar part is summed over the spin density of the run without spin–orbit coupling. It leaves out each atom's field on itself, taking an atom to be all the points that lie nearest to it. With touching spheres as the atoms, it would be +0.096 meV per magnetic atom, in place of +0.095.", "In its projected form, r²SCAN sees the spin density only along the direction that is being tested, so a tilt of the spins away from that direction has no exchange field. Symmetry lets the spins cant when they lie along some of these directions. The projected form leaves out the energy of that canting, which can exceed the whole anisotropy, and reverse its sign. Second variation in the multicollinear form, which includes canting but can also give an ion a false anisotropy, above all one of spin ½, would make the whole energy along b less that along a +0.41 meV per magnetic atom, in place of +0.41.", "The finest k-mesh has 432 points, with a smearing of 0.05 eV. The directions are compared by their free energies at that smearing. The PAW data and the cutoff, of 561 eV, are the defaults of the DFT code.", "The remaining notes are on the crystal's structure and ground state.", "The magnetic order is undecided, since the lowest states are too close to rank with confidence."]}, "run_times": {"this_property": ["r²SCAN single point (30 atoms, 54 k-points, spin-polarised): 20 s on 16 vCPUs (Intel Xeon).", "NumPy and SciPy, dipolar sum over the spin density: 14 s on 16 vCPUs (Intel Xeon).", "r²SCAN single point with force-theorem magnetic anisotropy, continued from the converged state (30 atoms, 54 k-points, 432-point k-mesh for the non-self-consistent bands, spin-polarised): 2.9 min on 16 vCPUs (Intel Xeon).", "r²SCAN+SOC single point, 3 runs (30 atoms, 432 k-points, non-collinear): 4.8 to 5.2 min each on 16 vCPUs (Intel Xeon), summing to 15 min.", "r²SCAN single point with force-theorem magnetic anisotropy (30 atoms, 54 k-points, 432-point k-mesh for the non-self-consistent bands, spin-polarised): 3.9 min on 16 vCPUs (Intel Xeon).", "Together these used 6.0 vCPU-hours."]}}